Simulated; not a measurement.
{"formula": "(ClO2)SbF6", "space_group": "P2/c", "property": "orbital make-up of the electronic states", "method": {"name": "r²SCAN+rVV10, with Löwdin's projections of the states", "program": "our DFT code", "known_error": "In our tests on 61 crystals, our DFT code and VASP agreed within 0.05 eV on a centre and 1 point on a share nine times in ten, but another choice of orbitals often changes a share by 10 to 60% of itself, and typically moves a centre by 0.1 eV, or by 0.3 for an early metal's d and 0.7 for a metal's p."}, "notes": ["Our DFT code projects the states on free atoms' orbitals, made orthogonal by Löwdin's method, and our own script averages over energy, so counts and shares are approximate.", "A shell's centre is the mean energy of the middle 80% of its filled states, over all its element's atoms, and its marks are the means around their 10% and 90% points. Its count includes its share of the bonds, so a formally empty shell has one too.", "What a shell has below the lowest energy that is counted, as in the 2s bands of N, O and F, is left out, so its count can be short.", "Energies are from the valence-band top, and states are counted down to −12 eV, or −17 for Sb 5s. A shell may have gaps between its marks, so its centre is a mean and needn't be a level. Weight in a distant band can pull a mark far out, and the centre too.", "The shares of the highest filled and the lowest empty state are means over any states that are degenerate with them. Those within 0.3 eV can differ, since a flatter band nearby can outweigh that state.", "The rest of the states lies in shells that aren't named, such as most elements' outer s, or in no orbital, as between the atoms.", "These states are calculated without spin–orbit coupling, which would split Sb 5p.", "The remaining notes are on the crystal's structure and ground state.", "In a crystal of molecules, the gap in r²SCAN+rVV10 was typically 35 to 45% narrower than by G₀W₀ in our tests."], "structure": {"cell": {"a": 7.002, "b": 5.662, "c": 10.148, "beta": 136.21}, "sites": [["Sb", "2e", 0, 0.0104, 0.25], ["Cl", "2f", 0.5, 0.6258, 0.25], ["O", "4g", 0.2987, 0.4967, 0.0793], ["F", "4g", 0.2209, 0.2395, 0.7877], ["F", "4g", 0.2306, 0.2402, 0.289], ["F", "4g", 0.2237, 0.0044, 0.5136]], "relaxed_in": "r²SCAN+rVV10", "starting_structure": "a measured one from the Crystallography Open Database"}, "values": {"filled_shells": {"Sb 5s": {"electrons_per_atom": 0.6, "centre_eV": -6.48, "lower_mark_eV": -7.2, "upper_mark_eV": -5.9}, "Sb 5p": {"electrons_per_atom": 0.8, "centre_eV": -3.32, "lower_mark_eV": -3.6, "upper_mark_eV": -2.0}, "Cl 3p": {"electrons_per_atom": 2.7, "centre_eV": -6.49, "lower_mark_eV": -9.1, "upper_mark_eV": -4.0}, "O 2p": {"electrons_per_atom": 4.3, "centre_eV": -3.03, "lower_mark_eV": -6.6, "upper_mark_eV": -0.6}, "F 2p": {"electrons_per_atom": 5.6, "centre_eV": -1.27, "lower_mark_eV": -3.7, "upper_mark_eV": -0.2}}, "shares_within_0.3_eV_of_the_valence_band_top_percent": {"F 2p": 94, "O 2p": 4, "Cl 3p": 1, "the rest": 1}, "shares_within_0.3_eV_of_the_conduction_band_bottom_percent": {"O 2p": 53, "Cl 3p": 38, "F 2p": 6, "Sb 5s": 1, "the rest": 2}, "shares_of_the_highest_filled_state_percent": {"F 2p": 69, "O 2p": 21, "Cl 3p": 3, "the rest": 7}, "shares_of_the_lowest_empty_state_percent": {"O 2p": 54, "Cl 3p": 38, "F 2p": 4, "Sb 5p": 1, "Sb 5s": 1, "the rest": 2}}, "ground_state": {"method": "r²SCAN+rVV10", "program": "our DFT code", "energy_above_hull_meV_per_atom": 0, "magnetic_order": "none"}, "notes_on_the_results": {"notes": ["The remaining notes are on the crystal's structure and ground state.", "Its volume ends 6% smaller than in the measured structure from which it began. The calculation leaves out thermal and zero-point expansion."]}, "run_times": {"this_property": ["Our DFT code, r²SCAN+rVV10 single point with density of states (20 atoms, 80 k-points, 640-point k-mesh for the density of states): 39 s on 16 vCPUs (AMD EPYC)."]}}